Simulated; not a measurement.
{"formula": "Rb6CdO4", "space_group": "P6_3mc", "property": "relaxed structure and formation energy", "method": {"name": "r²SCAN", "program": "dft", "known_error": "On oxides and halides in our tests, it missed measured formation enthalpies by 0.07 eV per atom and volumes by 1% on average. Its competing phases and elements may have used any of our builds. Put on one zero, their energies agreed within 0.13 meV per atom in nine of ten, but about one magnetic run in fifty ended in another state."}, "notes": ["A learned potential took the relaxation's first steps, and DFT finished it. No distortion of lower symmetry was looked for, except any that an order of spins or orbitals brings, so the crystal may be unstable against one.", "The hull is built from a list of measured and predicted phases of these elements, in the same method. Most of those were relaxed by a learned potential and then loosely by DFT, which in a few left the potential's cell as it was.", "A label such as Rb1 counts that element's sites, in the structure's order.", "The formation energy is relative to bcc Rb, hcp Cd and O₂ molecules.", "Our list of phases has no other structure of this formula, so none was compared.", "The relaxed crystal is itself among the listed phases, one from the Materials Project.", "The gap of an oxide of Zn, Cd, In or tetravalent Sn in r²SCAN is often half the real one."], "values": {"formation_energy_eV_per_atom": -1.18, "energy_above_hull_meV_per_atom": 0, "cohesive_energy_eV_per_atom": 2.72, "band_gap_eV": 1.9, "gap_is_direct": false, "least_direct_gap_eV": 1.91, "density_g_per_cm3": 4.63, "volume_Å3_per_atom": 22.47, "magnetic_order": "none", "dimensions_of_bonding": 3, "is_polar": true, "nearest_neighbours_Å": {"Cd–O": 2.22, "Rb–O": 2.78}, "neighbours": {"Rb1": "4 O (1 at 2.78, 2 at 2.89 and 1 at 3.00 Å) [RbO₄, with angles of 78, 102, 110 and 136°]", "Rb2": "6 O at 2.84 to 3.53 Å, 2 Cd at 3.30 and 3.39 Å and 6 Rb (2 at 3.32, 2 at 3.50 and 2 at 3.52 Å) [RbO₆ octahedron, uneven bonds, angles 66 to 104°]", "Cd": "4 O (1 at 2.22 and 3 at 2.27 Å) [CdO₄ tetrahedron]", "O1": "1 Cd at 2.22 Å and 9 Rb (3 at 2.84, 3 at 3.00 and 3 at 3.53 Å)", "O2": "1 Cd at 2.27 Å and 7 Rb at 2.78 to 3.20 Å"}, "lowest_mixture_of_other_formulas": [{"formula": "Rb2O", "space_group": "Fm-3m", "share_of_atoms": 0.545, "formation_energy_eV_per_atom": -1.059, "structure_is_from": "the Materials Project"}, {"formula": "Rb2CdO2", "space_group": "Pbcn", "share_of_atoms": 0.455, "formation_energy_eV_per_atom": -1.246, "structure_is_from": "the Materials Project"}], "energy_above_that_mixture_meV_per_atom": -36}, "structure": {"cell": {"a": 9.082, "c": 6.921}, "sites": [["Rb", "6c", 0.1435, 0.8565, 0], ["Rb", "6c", 0.4625, 0.5375, 0.3312], ["Cd", "2b", "1/3", "2/3", 0.7235], ["O", "2b", "1/3", "2/3", 0.0437], ["O", "6c", 0.1968, 0.8032, 0.6169]], "relaxed_in": "r²SCAN", "before_relaxation": {"source": "a calculated one from the Materials Project", "space_group": "P6_3mc", "cell": {"a": 9.091, "c": 6.933}, "sites": [["Rb", "6c", 0.1433, 0.8567, 0], ["Rb", "6c", 0.4625, 0.5375, 0.3313], ["Cd", "2b", "1/3", "2/3", 0.7233], ["O", "2b", "1/3", "2/3", 0.0444], ["O", "6c", 0.1964, 0.8036, 0.6165]]}}, "notes_on_the_results": {"notes": ["No moments survive from a start with parallel spins.", "The band gap is indirect, from a point near k = (0.2, 0.2, 0.44) to Γ. The least direct gap lies at Γ. Here k is in the reciprocal axes of the conventional cell."]}, "run_times": {"relaxation_and_ground_state": ["The learned potential PET-MAD, first guess at the structure, which DFT may not use (22 atoms): 14 s on 4 vCPUs (AMD EPYC).", "r²SCAN single point, 2 runs (22 atoms): 32 s (96 k-points) and 53 s (36 k-points, spin-polarised) on 4 vCPUs (Intel Xeon).", "r²SCAN relaxation (22 atoms, 36 k-points, 5 steps): 8 s on 16 vCPUs (AMD EPYC).", "r²SCAN single point with band energies (22 atoms, 36 k-points, bands at 41 k-points): 9 s on 16 vCPUs (AMD EPYC).", "r²SCAN single point with band energies (22 atoms, 36 k-points, bands at 14 k-points): 23 s on 4 vCPUs (AMD EPYC).", "Together these used 13 vCPU-minutes."]}}